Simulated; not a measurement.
{"material": "amorphous SiO₂/largely crystalline HfO₂ with an oxide layer of 50% Al and 50% Tm", "family": "dipole layers between amorphous silica and largely crystalline hafnia", "design": {"dopant": "Tm", "codopant": "Al", "share": 50}, "added_cations_1e14_per_cm2": {"Al": 3.63, "Tm": 3.63}, "method": "Learned potentials made this structure. NEP89 quenched the two films, and PET-MAD relaxed them, and then, with every mass set to 25 u, melted the middle of the stack at 5000 K, held it at 3200 K for 4.5 ps, cooled it to 1400 K in 9 ps and then to 100 K, and relaxed it. r²SCAN in our DFT code at 500 eV (PAW, Γ point, dipole correction) then relaxed it for up to 12 steps, towards 0.12 eV/Å. Atoms tagged 0 stayed where the potentials put them, and those tagged 2 moved as one body. The undoped stacks' and crystalline oxides' values were calculated beforehand in our DFT code, with the same PAW files. A threshold shift is the vacuum step of a blank, which is the same stack with a layer of HfO₂, less this stack's. The learned potential is poor for open 4f shells, so it melted Lu in place of Tm, and only the DFT relaxation tells the two apart. There Tm is trivalent, with its 4f electrons held in the core, so their levels are left out of the gap.", "check_against_measurements": "This method missed its check: for six elements, differences between mean shifts were 0.32 V off, where 0.25 was allowed and predicting no change gives 0.44. That supports a large change's direction, and not its size. The other quantities are unchecked. Measured with Al alone, in other stacks: +40 mV for each 10¹⁴/cm² (Suarez-Segovia et al., IEEE Electron Device Letters), and +0.12 V for 0.56 nm of its oxide (Zheng et al., IEEE Transactions on Electron Devices, 2022). No measured shift was compared for Tm.", "limits": "There is no silicon channel, gate metal or fixed charge, and the layer was put at the interface by hand. The potentials have no explicit long-range electrostatics. PET-MAD's energies favour large dipoles more than r²SCAN's do, so it probably exaggerates differences between layers. The slab's free faces can set its gap. The melt's height is fixed by an assumed volume for each oxide, which the added thickness mostly repeats.", "note": "This is one small glass. Its step scatters from glass to glass by 0.6 to 1.2 V, depending on the layer, so only the mean of many is a prediction. A state's shares are as our DFT code divides it among the atoms, and another division would give other shares.", "caution": "Some of these results are doubtful; see the notes after them.", "zero_of_the_shifts": "The blank only adds HfO₂ to HfO₂, which should shift nothing, yet its vacuum step lies 0.26 ± 0.05 V from that of the stack with no layer, for an unknown cause. So the zero of these shifts is unsure by about that much, and those from the blank were mostly more negative than the measured ones. This layer's mean shift is negative from the blank and positive from the stack with no layer, so the calculation doesn't show which way it moves a threshold.", "threshold_shift_of_all_cells_V": {"mean": -0.088, "standard_error": 0.086, "cells": 127, "mean_from_the_stack_with_no_layer": 0.173}, "r2SCAN": {"vacuum_step_hafnia_less_silica_eV": -1.695, "slab_gap_eV": 4.087, "highest_filled_state_shares": {"O": 0.95, "Si": 0.03, "Hf": 0.01, "Tm": 0.01, "Al": 0.0}, "lowest_empty_state_shares": {"O": 0.44, "Si": 0.0, "Hf": 0.55, "Tm": 0.0, "Al": 0.0}, "threshold_shift_V": 0.15, "largest_force_left_eV_per_angstrom": 0.087, "dopants": {"Al": {"effective_coordination_number": 3.91, "oxygen_bond_angstrom": 1.768, "share_of_its_oxygens_on_Si": 0.6, "share_of_its_oxygens_on_Hf": 0.53}, "Tm": {"effective_coordination_number": 4.94, "oxygen_bond_angstrom": 2.224, "share_of_its_oxygens_on_Si": 0.65, "share_of_its_oxygens_on_Hf": 0.5}}, "Si_O_Si_bridges": 38, "oxygens_on_one_Si": 20, "O_O_bonds": 0}, "structure_from_the_learned_potentials": {"cell_angstrom": [10.5, 10.5, 29.0], "elements": "O Si Si Si O O O Si O O O O O O O Si O O Si Si O O Si O O Si O O Si O Si O Si O Si O O O Si O O O O O Si Si O O O Si O O O O Si O O Si O O O O O Si O Si O Si Si Si O O O O O Hf O Hf O O Hf Hf Hf Hf Hf O O O Hf O O O O Hf O Hf O O O O O O O O O O O O O Hf O Hf Hf O Hf Hf O O O O Hf Hf O O O Hf O O Hf O Hf Hf Hf O O O Hf O O O O Hf O O Tm O Al O O Al O Tm O O O O Tm Al O O O Al Tm O", "tags": "11101010011010101100010010001110100001111110111101101010100001010011101011112111111121212122222122121222122212212221111121112221112222112212212111111111111111111111", "positions_angstrom": [[0.151, 6.944, 13.247], [5.702, 9.708, 10.072], [2.934, 5.902, 10.843], [6.634, 8.382, 7.521], [0.766, 4.774, 14.955], [3.826, 2.789, 8.836], [8.782, 0.392, 11.437], [9.465, 2.589, 8.289], [0.504, 2.255, 7.825], [8.709, 8.668, 12.626], [10.338, 6.402, 10.771], [0.215, 10.23, 7.782], [4.233, 8.95, 10.068], [9.564, 5.928, 6.101], [5.271, 0.753, 9.862], [0.152, 10.073, 6.147], [8.69, 7.782, 15.058], [6.753, 5.284, 11.561], [8.408, 1.641, 5.852], [4.251, 2.934, 7.296], [5.741, 6.997, 7.523], [6.459, 9.524, 11.494], [5.97, 5.375, 7.444], [7.142, 5.053, 6.38], [4.336, 5.314, 10.454], [5.689, 0.572, 6.114], [8.088, 7.968, 6.978], [10.138, 7.206, 8.412], [9.374, 1.912, 11.454], [1.9, 5.194, 11.908], [5.859, 4.683, 10.409], [8.391, 1.663, 7.487], [4.444, 2.114, 10.207], [6.766, 9.087, 8.963], [2.854, 0.858, 6.16], [1.548, 0.157, 5.488], [4.211, 0.313, 5.444], [1.192, 0.658, 9.932], [0.724, 7.077, 9.581], [8.183, 7.308, 17.539], [5.59, 3.113, 10.818], [7.273, 0.172, 13.694], [0.472, 1.857, 12.096], [4.683, 4.481, 6.997], [9.675, 8.123, 13.772], [2.839, 8.765, 10.893], [2.499, 9.875, 12.002], [9.392, 2.42, 9.896], [3.076, 2.492, 6.235], [4.229, 4.712, 14.816], [2.061, 6.111, 9.481], [6.43, 4.784, 8.88], [10.234, 4.424, 12.746], [9.149, 4.119, 7.892], [7.782, 9.996, 12.34], [2.651, 0.53, 7.77], [3.184, 7.333, 11.732], [9.586, 7.378, 6.878], [9.504, 0.503, 5.453], [8.792, 3.213, 5.453], [6.974, 1.133, 5.263], [3.262, 1.959, 11.302], [6.045, 9.573, 6.608], [7.356, 3.429, 16.626], [5.433, 1.809, 7.15], [8.686, 4.574, 6.398], [8.343, 2.762, 12.318], [9.805, 4.328, 14.381], [0.362, 5.777, 12.148], [1.196, 0.878, 8.404], [7.047, 2.586, 15.248], [10.424, 8.464, 5.981], [9.92, 8.923, 18.701], [0.777, 10.235, 16.682], [1.604, 2.781, 20.045], [9.697, 6.682, 18.868], [10.176, 1.286, 21.922], [2.32, 5.088, 20.072], [4.831, 7.74, 20.079], [0.582, 5.141, 19.093], [6.979, 6.802, 15.844], [10.005, 3.36, 19.0], [10.412, 10.375, 19.856], [6.528, 7.077, 19.193], [6.676, 5.064, 23.31], [8.392, 5.077, 14.458], [4.927, 9.016, 23.675], [8.588, 4.91, 19.091], [4.927, 7.648, 22.204], [3.226, 5.963, 15.273], [3.171, 3.814, 21.724], [6.675, 6.532, 21.916], [10.179, 3.814, 21.727], [10.175, 5.063, 23.313], [3.173, 1.285, 21.919], [9.747, 8.865, 16.624], [4.922, 3.767, 23.675], [1.428, 9.013, 23.676], [1.494, 8.452, 10.017], [10.174, 6.533, 21.92], [4.26, 10.19, 18.719], [1.427, 3.766, 23.687], [1.424, 0.956, 23.737], [8.425, 0.96, 23.736], [1.844, 10.346, 19.771], [8.422, 6.211, 23.734], [6.682, 3.812, 21.727], [4.926, 0.958, 23.729], [5.89, 5.296, 19.409], [4.926, 2.398, 22.203], [6.683, 9.062, 21.721], [4.559, 9.197, 16.688], [1.425, 7.648, 22.201], [1.424, 6.21, 23.734], [8.426, 7.65, 22.202], [10.435, 1.702, 16.396], [4.514, 3.656, 15.964], [3.163, 5.123, 18.458], [0.789, 3.279, 17.28], [1.619, 7.262, 20.09], [10.175, 10.31, 23.307], [3.272, 1.429, 19.365], [10.144, 1.287, 18.578], [8.388, 2.505, 20.113], [3.177, 6.534, 21.92], [6.678, 10.313, 23.306], [10.178, 9.062, 21.72], [4.917, 2.452, 20.08], [6.685, 3.552, 19.617], [8.295, 7.481, 20.134], [1.425, 2.401, 22.211], [8.427, 2.402, 22.208], [3.174, 10.309, 23.306], [8.43, 3.768, 23.685], [0.236, 7.016, 17.086], [5.791, 7.724, 17.418], [3.174, 5.062, 23.311], [6.679, 1.284, 21.916], [6.302, 2.73, 17.732], [4.927, 6.21, 23.737], [8.429, 9.016, 23.677], [3.113, 8.63, 19.442], [3.175, 9.061, 21.719], [5.545, 0.55, 16.146], [6.977, 3.994, 13.189], [8.815, 3.018, 17.186], [1.861, 0.929, 11.432], [5.558, 5.614, 14.349], [3.15, 9.207, 15.07], [1.632, 10.102, 15.115], [3.379, 1.882, 17.552], [1.668, 5.377, 16.857], [1.566, 1.335, 14.839], [6.984, 4.985, 16.651], [3.083, 8.158, 17.568], [8.653, 0.159, 16.19], [3.966, 7.508, 14.008], [7.188, 0.751, 15.311], [3.615, 3.888, 13.582], [9.868, 2.742, 14.704], [0.209, 9.125, 14.54], [4.874, 2.154, 16.728], [1.637, 3.106, 13.598], [5.607, 8.205, 15.065]]}, "structure_after_r2SCAN": {"cell_angstrom": [10.5, 10.5, 29.0], "elements": "O Si Si Si O O O Si O O O O O O O Si O O Si Si O O Si O O Si O O Si O Si O Si O Si O O O Si O O O O O Si Si O O O Si O O O O Si O O Si O O O O O Si O Si O Si Si Si O O O O O Hf O Hf O O Hf Hf Hf Hf Hf O O O Hf O O O O Hf O Hf O O O O O O O O O O O O O Hf O Hf Hf O Hf Hf O O O O Hf Hf O O O Hf O O Hf O Hf Hf Hf O O O Hf O O O O Hf O O Tm O Al O O Al O Tm O O O O Tm Al O O O Al Tm O", "tags": "11101010011010101100010010001110100001111110111101101010100001010011101011112111111121212122222122121222122212212221111121112221112222112212212111111111111111111111", "positions_angstrom": [[0.272, 6.963, 13.199], [5.732, 9.723, 10.083], [2.961, 5.913, 10.796], [6.634, 8.382, 7.521], [0.879, 4.825, 14.909], [3.826, 2.789, 8.836], [8.838, 0.383, 11.41], [9.465, 2.589, 8.289], [0.504, 2.255, 7.825], [8.809, 8.652, 12.586], [10.378, 6.384, 10.745], [0.215, 10.23, 7.782], [4.26, 8.972, 10.086], [9.564, 5.928, 6.101], [5.296, 0.769, 9.884], [0.152, 10.073, 6.147], [8.85, 7.799, 15.034], [6.777, 5.301, 11.551], [8.408, 1.641, 5.852], [4.251, 2.934, 7.296], [5.741, 6.997, 7.523], [6.513, 9.524, 11.494], [5.97, 5.375, 7.444], [7.142, 5.053, 6.38], [4.368, 5.342, 10.422], [5.689, 0.572, 6.114], [8.088, 7.968, 6.978], [10.138, 7.206, 8.412], [9.417, 1.908, 11.444], [1.953, 5.174, 11.861], [5.878, 4.694, 10.407], [8.391, 1.663, 7.487], [4.454, 2.126, 10.214], [6.766, 9.087, 8.963], [2.854, 0.858, 6.16], [1.548, 0.157, 5.488], [4.211, 0.313, 5.444], [1.218, 0.644, 9.926], [0.745, 7.082, 9.556], [8.357, 7.276, 17.509], [5.592, 3.133, 10.822], [7.386, 0.122, 13.694], [0.5, 1.866, 12.077], [4.683, 4.481, 6.997], [9.802, 8.145, 13.73], [2.855, 8.77, 10.883], [2.506, 9.869, 12.0], [9.409, 2.426, 9.893], [3.076, 2.492, 6.235], [4.367, 4.71, 14.799], [2.086, 6.121, 9.437], [6.43, 4.784, 8.88], [10.287, 4.437, 12.719], [9.149, 4.119, 7.892], [7.862, 9.972, 12.318], [2.651, 0.53, 7.77], [3.201, 7.332, 11.693], [9.586, 7.378, 6.878], [9.504, 0.503, 5.453], [8.792, 3.213, 5.453], [6.974, 1.133, 5.263], [3.267, 1.966, 11.314], [6.045, 9.573, 6.608], [7.511, 3.426, 16.597], [5.433, 1.809, 7.15], [8.686, 4.574, 6.398], [8.391, 2.754, 12.316], [9.918, 4.349, 14.364], [0.425, 5.776, 12.117], [1.196, 0.878, 8.404], [7.199, 2.58, 15.222], [10.424, 8.464, 5.981], [10.075, 8.964, 18.652], [0.966, 10.24, 16.614], [1.787, 2.81, 20.001], [9.879, 6.707, 18.823], [10.361, 1.308, 21.88], [2.484, 5.094, 20.033], [5.015, 7.76, 20.046], [0.766, 5.162, 19.014], [7.16, 6.783, 15.821], [10.181, 3.377, 18.936], [10.574, 10.405, 19.819], [6.713, 7.093, 19.166], [6.861, 5.086, 23.268], [8.504, 5.098, 14.466], [5.113, 9.038, 23.633], [8.771, 4.912, 19.053], [5.113, 7.67, 22.162], [3.378, 5.957, 15.274], [3.357, 3.836, 21.682], [6.861, 6.554, 21.874], [10.365, 3.836, 21.686], [10.361, 5.085, 23.271], [3.359, 1.307, 21.877], [9.928, 8.892, 16.584], [5.108, 3.789, 23.633], [1.614, 9.035, 23.634], [1.516, 8.454, 10.0], [10.36, 6.555, 21.878], [4.436, 10.199, 18.69], [1.613, 3.788, 23.645], [1.61, 0.978, 23.695], [8.611, 0.982, 23.694], [2.007, 10.357, 19.734], [8.608, 6.233, 23.692], [6.868, 3.834, 21.685], [5.112, 0.98, 23.687], [6.084, 5.31, 19.385], [5.112, 2.42, 22.162], [6.869, 9.084, 21.679], [4.734, 9.183, 16.644], [1.611, 7.67, 22.16], [1.61, 6.232, 23.692], [8.612, 7.672, 22.16], [10.603, 1.705, 16.343], [4.663, 3.628, 15.915], [3.352, 5.143, 18.443], [0.959, 3.291, 17.218], [1.797, 7.279, 20.055], [10.361, 10.332, 23.266], [3.446, 1.441, 19.328], [10.339, 1.299, 18.518], [8.58, 2.513, 20.075], [3.363, 6.556, 21.878], [6.864, 10.335, 23.264], [10.363, 9.084, 21.678], [5.097, 2.456, 20.044], [6.87, 3.567, 19.577], [8.483, 7.499, 20.098], [1.61, 2.423, 22.169], [8.613, 2.424, 22.167], [3.36, 10.331, 23.264], [8.616, 3.79, 23.644], [0.419, 7.056, 17.054], [5.991, 7.755, 17.388], [3.36, 5.084, 23.269], [6.865, 1.306, 21.875], [6.464, 2.722, 17.702], [5.113, 6.232, 23.695], [8.615, 9.038, 23.636], [3.295, 8.65, 19.399], [3.36, 9.083, 21.677], [5.718, 0.543, 16.126], [7.043, 4.014, 13.186], [8.971, 3.018, 17.152], [1.871, 0.919, 11.425], [5.694, 5.601, 14.335], [3.312, 9.204, 15.023], [1.796, 10.111, 15.037], [3.547, 1.874, 17.516], [1.819, 5.385, 16.82], [1.712, 1.341, 14.752], [7.116, 4.976, 16.643], [3.272, 8.154, 17.535], [8.823, 0.181, 16.16], [4.121, 7.491, 13.963], [7.35, 0.753, 15.29], [3.735, 3.933, 13.547], [10.02, 2.764, 14.678], [0.35, 9.154, 14.469], [5.046, 2.143, 16.7], [1.75, 3.131, 13.522], [5.76, 8.168, 15.035]]}, "notes_on_the_results": {"known_limit": "Where our DFT code holds a lanthanide's 4f shell in the core, it uses pslibrary's PAW files with an added f projector. That projector was set by agreement with VASP, so a repeat in VASP isn't wholly independent. "}, "run_times": ["melt and quench of 2 cells with the learned potential PET-MAD, 64 runs (164 atoms): 3,037 to 5,929 s each on 4 vCPUs (AMD EPYC, Intel Xeon).", "r²SCAN relaxation in our DFT code, 127 runs (164 atoms): 94 to 840 s each on 16 vCPUs (AMD EPYC, Intel Xeon).", "HSE06 single point in our DFT code, 4 runs (164 atoms): 530 to 1,198 s each on 16 vCPUs (AMD EPYC, Intel Xeon)."]}